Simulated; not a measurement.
{"formula": "ZnSnWO6", "space_group": "P-31c", "property": "refractive index and optical absorption", "method": {"name": "r²SCAN by independent particles, moved to HSE06's gap, without excitons, local fields, phonons or spin–orbit coupling", "program": "dft", "known_error": "In our tests on 54 crystals with direct gaps over 1.2 eV, it missed the refractive index measured below the gap by 3% on average, while Abbe numbers were about a quarter too high, and absorption near the edge was often only half the measured."}, "notes": ["If p, d or f levels of W form a band edge, spin–orbit coupling mixes them, which can brighten a weak or forbidden transition, though not one that parity forbids.", "The onsets share the error of HSE06's gap. In our tests on 25 oxides of early transition metals to which it gave 2 to 4 eV, HSE06 missed the measured gap, mostly an edge of absorption, by 0.4 eV on average, and was usually too wide.", "Coordinates of k are in the reciprocal axes of the conventional cell.", "The remaining notes are on the crystal's structure and ground state.", "The gap in r²SCAN is typically 20 to 30% too narrow, by our tests."], "values": {"refractive_index_at_long_wavelengths": 2.22, "electronic_permittivity": 4.94, "refractive_index_at_589_nm": 2.3, "refractive_index_at_589_nm_by_polarisation": {"across c": 2.32, "along c": 2.28}, "birefringence_at_long_wavelengths": 0.039, "birefringence_at_589_nm": 0.035, "abbe_number": 20, "onset_of_direct_absorption_at_1_per_μm_eV": 4.12, "onset_above_band_gap_eV": 0.24, "onset_of_direct_absorption_at_10_per_μm_eV": 4.4, "direct_absorption_at_589_nm_per_μm": 0, "efficiency_of_an_ideal_solar_cell_0.5_μm_thick_by_direct_absorption_percent": 0.0}, "structure": {"cell": {"a": 5.073, "c": 9.018}, "sites": [["Zn", "2c", "1/3", "2/3", 0.25], ["Sn", "2b", 0, 0, 0], ["W", "2d", "2/3", "1/3", 0.25], ["O", "12i", 0.0272, 0.3499, 0.6298]], "relaxed_in": "r²SCAN", "starting_structure": "a calculated one from the Alexandria database"}, "ground_state": {"method": "r²SCAN", "program": "dft", "energy_above_hull_meV_per_atom": 110, "magnetic_order": "none"}, "notes_on_the_results": {"notes": ["Every transition is moved up by 1.05 eV, which makes the least direct gap 4.01 eV, as in HSE06. The band gap in HSE06 is 3.88 eV, and without phonons nothing is absorbed between the two.", "The transition across r²SCAN's least direct gap, at a point near k = (0.35, 0.3, 0.06), is forbidden or nearly so: its Kane energy 2|p|²/m is under 0.01 eV. The first transition at that point whose mean Kane energy is 1 eV or more lies 0.93 eV higher.", "The polarisations' onsets lie close together: their spread, from where one reaches 1 per μm to where all do, is 0.03 eV.", "Up to 11 eV, the mean ε₂, smoothed by 0.1 eV, has a peak of 7.6 at 4.9 eV."]}, "run_times": {"this_property": ["HSE06 single point with band energies (18 atoms, 48 k-points, bands at 6 k-points): 19 s on 16 vCPUs (AMD EPYC).", "r²SCAN single point with independent-particle optics (18 atoms, 108 k-points, 134 bands, k·p interpolation between the k-points): 44 s on 4 vCPUs (Intel Xeon).", "r²SCAN single point with independent-particle optics (18 atoms, 108 k-points, 1 k-point for the optics, 37 empty bands): 14 s on 4 vCPUs (Intel Xeon).", "Together these used 8.9 vCPU-minutes."]}}